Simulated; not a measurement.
{"formula": "Rb2Ba(SeO3)2", "space_group": "R-3m", "property": "Bader charges", "method": {"name": "r²SCAN+rVV10, with Bader's analysis of the density", "program": "our DFT code", "known_error": "In our tests on over 100 crystals, our DFT code's and VASP's mean charges of an element differed by 0.01 e in the median, and by about 0.3 e at most, in perchlorates, where our DFT code's match a calculation with all the electrons."}, "notes": ["A Bader charge is not an oxidation state: in a salt it's usually smaller, and in an alloy it also counts how the atoms share the space.", "Our own script averages the atoms' charges, and gives any maximum of the density on a bond between two like atoms of a non-metal or metalloid to those atoms.", "The remaining notes are on the crystal's structure and ground state.", "The gap in r²SCAN+rVV10 is typically 20 to 30% too narrow, by our tests."], "values": {"mean_charges_e": {"Rb": 0.88, "Ba": 1.66, "Se": 1.99, "O": -1.23}, "mean_basin_volumes_Å3": {"Rb": 27.0, "Ba": 24.2, "Se": 19.4, "O": 18.6}}, "structure": {"cell": {"a": 6.393, "c": 24.996}, "sites": [["Rb", "6c", 0, 0, 0.2816], ["Ba", "3a", 0, 0, 0], ["Se", "6c", 0, 0, 0.4201], ["O", "18h", 0.1374, 0.8626, 0.61]], "relaxed_in": "r²SCAN+rVV10", "starting_structure": "a calculated one from the Alexandria database"}, "ground_state": {"method": "r²SCAN+rVV10", "program": "our DFT code", "energy_above_hull_meV_per_atom": 94, "magnetic_order": "none"}, "notes_on_the_results": {"notes": ["The basins leave out 23% of the cell, where the density is under 0.001 electrons per bohr³."]}, "run_times": {"this_property": ["Our DFT code, r²SCAN+rVV10 single point with Bader charges (11 atoms, 196 k-points): 36 s on 4 vCPUs (Intel Xeon)."]}}